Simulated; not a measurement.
{"formula": "EuTl3", "space_group": "Pm-3m", "property": "surface energy and work function", "of": {"face": "(1 1 1)", "termination": "EuTl3, with EuTl3 at 2.80 Å beneath it as cut"}, "method": {"name": "r²SCAN on a slab", "program": "dft", "known_error": "In our r²SCAN tests on four faces of Fe and Ni, work functions were 0.25 to 1.0 eV too low, and Fe's mean surface energy matched measurement; other magnets' are untested."}, "notes": ["The slab was started in the crystal's magnetic order, and no other was tried at the face.", "The surface stress is rough: in our test on one face of a metal, it went from 0.8 to 1.9 N/m with the mesh and the thickness.", "The moments are sizes, for each element's outermost atoms, however deep those lie. Each is within a sphere whose radius is about 0.4 of its atom's shortest bond, so a change in that bond at the face changes the value by that alone.", "The cut breaks 14.7 Eu–Tl (3.43 Å) and 14.7 Tl–Tl (3.43 Å) bonds per nm², for the two new faces together.", "The slab is bare and stoichiometric. A learned potential (PET-OMat) chose its cut and starting positions, from which r²SCAN relaxed it. A reconstruction may have been missed, and no other thickness was tried.", "The values leave out spin–orbit coupling.", "The remaining notes are on the crystal's structure and ground state.", "r²SCAN puts Eu's filled 4f levels too high, which narrows the gap of a compound of divalent Eu or closes it, and its volume can be 5% too small.", "r²SCAN can choose the wrong magnetic order in a metal."], "values": {"surface_energy_J_per_m2": 0.54, "work_function_eV": 3.43, "tensile_surface_stress_averaged_over_directions_N_per_m": 0.6, "outer_atoms_move_out_from_slab_middle_A": {"Tl": 0.02, "Eu": 0.01}, "moment_within_spheres_of_topmost_atoms_μB": {"Eu": 6.98}, "their_moment_within_spheres_in_the_crystal_μB": {"Eu": 6.92}}, "structure": {"cell": {"a": 4.851}, "sites": [["Eu", "1a", 0, 0, 0], ["Tl", "3c", 0, 0.5, 0.5]], "relaxed_in": "r²SCAN", "starting_structure": "a calculated one from the Materials Project", "slab": {"atoms": 16, "thickness_A": 11.2, "surface_cell": {"a": 6.86, "b": 6.86, "gamma": 120.0}}}, "ground_state": {"method": "r²SCAN", "program": "dft", "energy_above_hull_meV_per_atom": 0, "magnetic_order": "antiferromagnetic"}, "run_times": {"this_property": ["The learned potential PET-OMat, first guess at the structure, which DFT may not use (8 atoms): 9 s on 4 vCPUs (AMD EPYC).", "The learned potential PET-OMat, screening and relaxations of candidate slabs, 3 runs (at most 96 atoms): from 31 s (1 face) to 2.1 min (9 faces) on 16 vCPUs (AMD EPYC), summing to 3.1 min.", "r²SCAN relaxation in a fixed cell, 4 runs (spin-polarised, cell with vacuum): from 35 s (16 atoms, 36 k-points, 5 steps) to 2.3 min (24 atoms, 24 k-points, 7 steps) on 16 vCPUs (AMD EPYC), summing to 5.3 min.", "r²SCAN single point, 4 runs (spin-polarised, cell with vacuum): from 29 s (16 atoms, 64 k-points) to 88 s (24 atoms, 48 k-points) on 16 vCPUs (AMD EPYC), summing to 3.7 min.", "r²SCAN single point, 3 runs (8 atoms, spin-polarised): from 3.6 min (768 k-points) to 7.4 min (912 k-points) on 4 vCPUs (Intel Xeon), summing to 15 min.", "Together these used 4.3 vCPU-hours.", "These runs were for 4 cuts of its faces together."]}}